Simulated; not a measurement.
{"formula": "YSc6Zr2", "space_group": "P-6m2", "property": "Bader charges", "method": {"name": "r²SCAN, with Bader's analysis of the density", "program": "our DFT code", "known_error": "In our tests on over 100 crystals, our DFT code's and VASP's mean charges of an element differed by 0.01 e in the median, and by about 0.3 e at most, in perchlorates, where our DFT code's match a calculation with all the electrons."}, "notes": ["Sites are numbered by element in the order of the structure's list, and are given only where an element's atoms differ by 0.05 e or more.", "A Bader charge is not an oxidation state: in a salt it's usually smaller, and in an alloy it also counts how the atoms share the space.", "Our own script averages the atoms' charges, and gives any maximum of the density on a bond between two like atoms of a non-metal or metalloid to those atoms.", "Electrons between the atoms, as in an electride, count as an atom's unless the density has a maximum there.", "The remaining notes are on the crystal's structure and ground state.", "r²SCAN can give a metal moments that are too large, or that the real one lacks, and can choose the wrong order."], "caution": "Some of these results are doubtful; see the notes after them.", "structure": {"cell": {"a": 3.319, "c": 24.154}, "sites": [["Y", "1a", 0, 0, 0], ["Sc", "2g", 0, 0, 0.2282], ["Sc", "2g", 0, 0, 0.4369], ["Sc", "2h", "1/3", "2/3", 0.1189], ["Zr", "2h", "1/3", "2/3", 0.3334]], "relaxed_in": "r²SCAN", "starting_structure": "a calculated one from the Alexandria database"}, "values": {"mean_charges_e": {"Y": null, "Sc": 0.52, "Zr": -1.21}, "charges_of_unlike_sites_e": {"Sc1": 0.86, "Sc2": 0.6, "Sc3": 0.1}, "mean_basin_volumes_Å3": {"Y": 29.8, "Sc": 21.2, "Zr": 34.4}, "electrons_outside_the_atoms_per_formula_unit": null}, "ground_state": {"method": "r²SCAN", "program": "our DFT code", "energy_above_hull_meV_per_atom": 67, "magnetic_order": "ferrimagnetic", "kind_of_order_is_decided_in_this_method": false}, "notes_on_the_results": {"notes": ["The density has maxima away from the nuclei, whose 0.59 electrons per formula unit belong to no atom.", "Some are so faint that a small change of the density could remove them. Y has −0.11 e with them and about −0.23 without, so its charge is not settled.", "The basins leave out 2% of the cell, where the density is under 0.001 electrons per bohr³ or belongs to no atom.", "The remaining notes are on the crystal's structure and ground state.", "The magnetic order is undecided, since the lowest states are too close to rank with confidence.", "In its magnetic order, a distortion shifts atoms by up to 0.02 Å, which is averaged out in the structure that is given."]}, "run_times": {"this_property": ["Our DFT code, r²SCAN single point with Bader charges (9 atoms, 450 k-points, spin-polarised): 48 s on 16 vCPUs (AMD EPYC)."]}}